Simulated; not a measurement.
{"formula": "BiPtSbO6", "space_group": "P-31c", "property": "band gap under pressure", "method": {"name": "r²SCAN, from cells of slightly less and more volume with the shape and atoms relaxed, at 0 K", "program": "dft", "known_error": "In our tests of r²SCAN on nine mostly stiff crystals without moments, the gap's dE/d ln V was on average 1.0 eV from the measured one and its dE/dP 7 meV per GPa, though a soft crystal's error per GPa can be many times that."}, "notes": ["The slopes leave out spin–orbit coupling, which can change them.", "The remaining notes are on the crystal's structure and ground state.", "In our tests on compounds of Rh, Ir, Pd, Pt or Au with oxygen or a halogen, the gap in r²SCAN was typically 30 to 50% narrower than HSE06's, which may itself be too wide.", "With spin–orbit coupling a gap in r²SCAN is usually too narrow, so it needn't be nearer the real one than the gap without."], "caution": "Some of these results are doubtful; see the notes after them.", "values": {"gap_slope_with_pressure_meV_per_GPa": -2.5, "gap_slope_with_log_volume_eV": 0.37, "least_direct_gap_slope_with_log_volume_eV": null, "hydrostatic_bulk_modulus_GPa": 147}, "structure": {"cell": {"a": 5.282, "c": 9.945}, "sites": [["Bi", "2b", 0, 0, 0], ["Pt", "2c", "1/3", "2/3", 0.25], ["Sb", "2d", "2/3", "1/3", 0.25], ["O", "12i", 0.0019, 0.3643, 0.6407]], "relaxed_in": "r²SCAN", "starting_structure": "a calculated one from the Alexandria database"}, "ground_state": {"method": "r²SCAN", "program": "dft", "energy_above_hull_meV_per_atom": 7, "band_gap_eV": 1.82, "band_gap_with_spin_orbit_eV": 1.65, "magnetic_order": "none"}, "notes_on_the_results": {"notes": ["With 2% less and more volume (steps of 0.02 in ln V), and the shape and atoms relaxed, the pressure changes by +3.06 and −2.80 GPa, which is a bulk modulus of 147 GPa. Each 1% of volume changes a by 0.18% and c by 0.64%.", "The r²SCAN gap changes by −11 meV when squeezed and by +4 meV when stretched, so dE/d ln V is 0.37 eV and dE/dP is −2.5 meV per GPa. The two sides differ, so that slope is rough.", "The least direct gap changes by +3 meV when squeezed and by −17 meV when stretched. Those make no single slope. The squeezed side alone gives a dE/d ln V of −0.15 eV and the stretched side −0.83, and neither counts as a result.", "A slope of under 1 eV in the volume is within the method's error, so even its sign is unsure."]}, "run_times": {"this_property": ["r²SCAN relaxation in a fixed cell, 5 runs (18 atoms, 196 k-points): from 9 s (1 step) to 17 s (4 steps) on 16 vCPUs (AMD EPYC), summing to 61 s.", "r²SCAN single point with band energies, 3 runs (18 atoms, 48 k-points, bands at 33 k-points): 18 s each on 4 vCPUs (AMD EPYC), summing to 54 s.", "Together these used 20 vCPU-minutes."]}}